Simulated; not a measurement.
{"material": "P4/mbm YB₄(100) on Cmcm ZrSi₂(021)", "family": "joints between two conductors", "design": {"substrate": "ZrSi2", "film": "YB4", "fit": 1}, "method": "One abrupt interface between two stoichiometric slabs in vacuum, at 0 K, with the film strained to the substrate. Indices are on the axes of each space group's standard setting. Each crystal was relaxed beforehand in r²SCAN+rVV10 in VASP. The learned potential PET-MAD ranked its faces and endings, and with D3 chose the arrangement, and but for magnetic metals and some other magnets set the film's thinning and inner displacements and each slab's far face, which DFT holds as they are. r²SCAN+rVV10 in our DFT code (PAW, 480 eV, dipole correction) relaxed up to 6 Å on each side of the interface, and the same atoms of each slab alone, for up to three pairs of endings. The values are those of the pair with the highest work of separation less the cost of its two cuts, which is the potential's less what the bare slabs gain in DFT.", "check_against_measurements": {"summary": "The works were compared with published values for 30 pairs. The 6 pairs of solid elements, whose values rest on estimated surface energies, were 0.27 J/m² off (root mean square), but the 24 of a metal on a carbide, nitride or boride, mostly measured as liquid drops and then raised by 28% (the median by which the solid metals' calculated surface energies exceed their liquids' measured surface tensions), were 1.3 J/m² too high on average, and their differences hardly beat predicting none (1.15 against 1.26 J/m²). The work functions of 41 faces, nearly all of elements, were 0.31 eV off, and 0.11 eV too low on average. Works between other compounds, and the distance, are unchecked. About a fifth of the library was added after this comparison: most of its magnets, ordered alloys and semimetals, every crystal of over 24 atoms, and those with Pr, Nd or a noble gas.", "properties": {"work of separation": {"bar": "missed, with an error in a change of 1.18 J/m², against a bar of 0.45 and 1.44 for predicting no change", "least_change_taken_as_resolved": "1.45 J/m²"}, "contact potential": {"bar": "missed, with an error in a change of 0.41 eV, against a bar of 0.30 and 0.82 for predicting no change", "least_change_taken_as_resolved": "0.45 eV"}}}, "warnings": ["Nothing tests how far the two crystals would react in time, or whether this interface could be grown. Other faces, endings or oxygen contents can give very different values."], "substrate": {"formula": "ZrSi2", "space_group": "Cmcm", "lattice_lengths_A": [3.682, 14.811, 3.664], "face": "(021)", "cells_in_the_ending": 1, "outer_planes_before_relaxing": "Si, Si at 0.3 Å, Zr₂ at 1.2 Å, Si at 2.0 Å", "on_the_relaxed_bare_face": "each element's outermost atom lies at a depth of 0.0 Å for Si and 1.1 Å for Zr", "bare_work_function_eV": 4.89}, "film": {"formula": "YB4", "space_group": "P4/mbm", "lattice_lengths_A": [7.096, 7.096, 4.013], "face": "(100)", "cells_in_the_ending": 1, "outer_planes_before_relaxing": "YB, B at 0.7 Å, B₃ at 1.2 Å, B at 1.6 Å", "on_the_relaxed_bare_face": "each element's outermost atom lies at a depth of 0.0 Å for B and 0.0 Å for Y", "note": "The lattice lengths are the unstrained crystal's, and the bare levels the strained film's.", "bare_work_function_eV": 3.71}, "fit": "3 cells of YB₄(100) on 3 of ZrSi₂(021), with [011] along [1-12], in 91.3 Å² and 192 atoms; the film is strained by +4.0% and +2.7% in the plane and −1.1% along its normal", "values": {"work_of_separation_J_per_m2": 2.06, "shortest_distance_across_A": 2.04, "contact_potential_eV": -1.18}, "standard_errors": {}, "definitions": {"work_of_separation_J_per_m2": "The energy to part the interface into two relaxed slabs, with the film still strained.", "shortest_distance_across_A": "The shortest distance between an atom of the substrate and one of the film.", "contact_potential_eV": "The film's work function less the substrate's, on the bare faces that join."}, "search": ["the learned potential PET-MAD, with D3's dispersion, relaxed 32 placings, and has a work of separation of 2.24 J/m² for this one", "ZrSi₂ ends, before relaxing and in one cell of its face, in Si, Si at 0.3 Å, Zr₂ at 1.2 Å, Si at 2.0 Å", "YB₄ ends, before relaxing and in one cell of its face, in YB, B at 0.7 Å, B₃ at 1.2 Å, B at 1.6 Å"], "other_endings": [], "bonding": "shortest distance across 2.04 Å (B–Si, the film's atom first); contacts within 1.17 times their covalent radii and 0.7 Å of both atoms' shortest: B–Si 5.5 per nm² at 2.04–2.26 Å, Y–Si 3.3 per nm² at 2.70–3.35 Å, B–Zr 1.1 per nm² at 2.99 Å, Y–Zr 3.3 per nm² at 3.12–3.51 Å", "structure": {"cell_A": [[-1.841, 8.262, 0.0], [-11.046, 0.0, 0.0], [0.0, 0.0, 40.32]], "symbols": "Si Si Zr Zr Si Si Si Si Zr Zr Si Si Si Si Zr Zr Si Si Si Si Zr Zr Si Si Si Si Zr Zr Si Si Si Si Zr Zr Si Si Si Si Zr Zr Si Si Si Si Zr Zr Si Si Si Si Zr Zr Si Si Si Si Zr Zr Si Si Si Si Zr Zr Si Si Si Si Zr Zr Si Si Y B B B B B B B B Y Y B B B B B B B B Y Y B B B B B B B B Y Y B B B B B B B B Y Y B B B B B B B B Y Y B B B B B B B B Y Y B B B B B B B B Y Y B B B B B B B B Y Y B B B B B B B B Y Y B B B B B B B B Y Y B B B B B B B B Y Y B B B B B B B B Y", "substrate_atoms": 72, "positions_from_the_learned_potential_A": [[-5.52, 4.93, 6.88], [-5.52, 1.08, 7.36], [-3.68, 6.7, 7.96], [-3.68, 3.14, 8.12], [-3.68, 0.39, 8.82], [-5.52, 5.12, 9.21], [-5.52, 2.92, 10.13], [-3.68, 7.77, 10.56], [-3.68, 5.05, 11.22], [-3.68, 1.44, 11.49], [-5.52, 6.97, 12.16], [-5.52, 3.53, 12.5], [-5.52, 1.34, 13.46], [-3.68, 6.16, 13.8], [-3.67, 3.43, 14.5], [-5.54, 8.08, 14.75], [-5.49, 5.35, 15.42], [-5.46, 1.88, 15.79], [-3.71, 8.0, 16.7], [-3.62, 4.47, 17.16], [-3.7, 1.78, 17.92], [-5.42, 6.38, 17.98], [-5.9, 3.62, 18.64], [-6.88, 8.06, 19.4], [-1.84, 4.93, 6.88], [-1.84, 1.08, 7.36], [-11.04, 6.7, 7.96], [-11.05, 3.14, 8.12], [-11.04, 0.39, 8.82], [-1.84, 5.12, 9.21], [-1.84, 2.92, 10.13], [-11.05, 7.77, 10.56], [-11.05, 5.05, 11.22], [-11.05, 1.44, 11.49], [-1.84, 6.97, 12.16], [-1.84, 3.53, 12.5], [-1.84, 1.34, 13.46], [-11.05, 6.16, 13.8], [-11.06, 3.45, 14.49], [-1.86, 8.08, 14.73], [-1.85, 5.35, 15.44], [-1.86, 1.96, 15.85], [-11.05, 7.9, 16.66], [-11.04, 4.59, 17.17], [-11.03, 1.8, 17.78], [-1.91, 6.5, 17.9], [-1.47, 3.85, 18.99], [-1.83, 0.12, 19.04], [-9.2, 4.93, 6.88], [-9.2, 1.08, 7.36], [-7.36, 6.7, 7.96], [-7.36, 3.14, 8.12], [-7.36, 0.39, 8.82], [-9.2, 5.12, 9.21], [-9.21, 2.92, 10.13], [-7.36, 7.77, 10.56], [-7.36, 5.05, 11.22], [-7.37, 1.44, 11.49], [-9.21, 6.97, 12.16], [-9.21, 3.53, 12.5], [-9.21, 1.34, 13.46], [-7.36, 6.16, 13.8], [-7.37, 3.42, 14.48], [-9.17, 8.09, 14.74], [-9.21, 5.4, 15.43], [-9.28, 1.9, 15.74], [-7.3, 8.01, 16.88], [-7.37, 4.58, 17.02], [-7.4, 1.72, 17.52], [-9.14, 6.52, 18.24], [-9.12, 3.75, 18.47], [-9.18, 0.2, 18.92], [-6.43, 6.79, 33.38], [-9.14, 6.72, 33.44], [-9.55, 0.98, 32.58], [-10.26, 7.96, 32.57], [-8.52, 7.85, 32.27], [-10.33, 6.22, 32.27], [-8.56, 6.07, 31.88], [-7.4, 4.76, 31.64], [-9.6, 7.23, 30.98], [-7.57, 1.85, 30.98], [-7.03, 7.45, 29.96], [-7.16, 4.49, 29.94], [-9.88, 7.55, 29.31], [-9.2, 0.59, 28.97], [-7.9, 3.48, 28.72], [-6.07, 5.11, 28.72], [-7.83, 5.25, 28.45], [-8.99, 6.57, 28.12], [-9.87, 1.33, 27.47], [-6.96, 1.17, 27.43], [-6.35, 6.68, 26.48], [-9.26, 6.84, 26.44], [-9.6, 1.06, 25.8], [-10.28, 8.0, 25.47], [-8.52, 7.87, 25.2], [-10.36, 6.23, 25.2], [-8.59, 6.1, 24.95], [-7.44, 4.79, 24.6], [-9.61, 7.25, 23.98], [-7.63, 1.96, 23.95], [-7.02, 7.4, 22.88], [-7.16, 4.51, 22.94], [-9.82, 7.54, 22.3], [-9.2, 0.59, 22.04], [-7.91, 3.53, 21.64], [-6.08, 5.16, 21.7], [-7.83, 5.26, 21.35], [-9.0, 6.55, 21.14], [-9.89, 1.27, 20.52], [-7.02, 1.26, 20.63], [-9.5, 4.03, 33.38], [-1.16, 3.97, 33.44], [-3.41, 6.48, 32.58], [-2.28, 5.21, 32.57], [-11.58, 5.1, 32.27], [-2.36, 3.47, 32.27], [-11.63, 3.32, 31.88], [-10.47, 2.01, 31.64], [-1.62, 4.47, 30.98], [-12.48, 7.36, 30.98], [-10.09, 4.7, 29.96], [-10.23, 1.74, 29.94], [-1.9, 4.8, 29.31], [-3.06, 6.09, 28.97], [-10.97, 0.72, 28.72], [-9.14, 2.36, 28.72], [-10.9, 2.5, 28.45], [-1.01, 3.81, 28.12], [-3.74, 6.84, 27.47], [-11.87, 6.68, 27.43], [-9.42, 3.92, 26.48], [-1.28, 4.08, 26.44], [-3.47, 6.57, 25.8], [-2.31, 5.24, 25.46], [-11.6, 5.11, 25.19], [-2.38, 3.47, 25.2], [-11.66, 3.34, 24.95], [-10.49, 2.06, 24.61], [-1.65, 4.49, 23.97], [-12.57, 7.46, 24.0], [-10.03, 4.6, 22.95], [-10.23, 1.76, 22.95], [-1.92, 4.72, 22.29], [-3.07, 6.11, 21.97], [-10.96, 0.71, 21.75], [-9.16, 2.38, 21.66], [-10.92, 2.45, 21.38], [-1.06, 3.75, 21.11], [-3.71, 6.87, 20.42], [-11.8, 6.56, 20.79], [-1.52, 1.28, 33.38], [-4.23, 1.21, 33.44], [-6.48, 3.73, 32.58], [-5.35, 2.46, 32.57], [-3.61, 2.35, 32.27], [-5.42, 0.71, 32.27], [-3.65, 0.56, 31.88], [-4.33, 7.52, 31.64], [-4.69, 1.72, 30.98], [-4.5, 4.61, 30.98], [-2.12, 1.94, 29.96], [-4.09, 7.24, 29.94], [-4.97, 2.04, 29.31], [-6.13, 3.34, 28.97], [-4.83, 6.23, 28.72], [-3.0, 7.87, 28.72], [-4.76, 8.01, 28.45], [-4.08, 1.06, 28.12], [-6.8, 4.08, 27.47], [-3.89, 3.92, 27.43], [-1.44, 1.17, 26.48], [-4.35, 1.33, 26.44], [-6.54, 3.81, 25.8], [-5.37, 2.49, 25.46], [-3.61, 2.35, 25.2], [-5.44, 0.72, 25.19], [-3.68, 0.58, 24.94], [-4.36, 7.54, 24.61], [-4.7, 1.74, 23.96], [-4.57, 4.7, 23.94], [-2.12, 1.9, 22.9], [-4.11, 7.25, 22.94], [-4.96, 2.04, 22.26], [-6.12, 3.38, 22.0], [-4.84, 6.27, 21.64], [-3.01, 7.88, 21.73], [-4.76, 8.01, 21.43], [-4.21, 0.95, 21.06], [-6.71, 4.11, 20.49], [-3.88, 4.03, 20.55]], "relaxed_positions_A": [[-5.52, 4.93, 6.88], [-5.52, 1.08, 7.36], [-3.68, 6.7, 7.96], [-3.68, 3.14, 8.12], [-3.68, 0.39, 8.82], [-5.52, 5.12, 9.21], [-5.52, 2.92, 10.13], [-3.68, 7.77, 10.56], [-3.68, 5.05, 11.22], [-3.68, 1.44, 11.49], [-5.52, 6.97, 12.16], [-5.52, 3.53, 12.5], [-5.52, 1.34, 13.46], [-3.68, 6.16, 13.8], [-3.68, 3.42, 14.53], [-5.54, 8.08, 14.77], [-5.5, 5.34, 15.44], [-5.47, 1.87, 15.79], [-3.69, 7.97, 16.69], [-3.63, 4.46, 17.27], [-3.7, 1.74, 17.93], [-5.46, 6.43, 17.98], [-5.88, 3.61, 18.67], [-6.96, 8.06, 19.39], [-1.84, 4.93, 6.88], [-1.84, 1.08, 7.36], [-11.04, 6.7, 7.96], [-11.05, 3.14, 8.12], [-11.04, 0.39, 8.82], [-1.84, 5.12, 9.21], [-1.84, 2.92, 10.13], [-11.05, 7.77, 10.56], [-11.05, 5.05, 11.22], [-11.05, 1.44, 11.49], [-1.84, 6.97, 12.16], [-1.84, 3.53, 12.5], [-1.84, 1.34, 13.46], [-11.05, 6.16, 13.8], [-11.07, 3.44, 14.49], [-1.86, 8.08, 14.74], [-1.85, 5.34, 15.46], [-1.86, 1.92, 15.84], [-11.05, 7.93, 16.68], [-11.05, 4.57, 17.17], [-11.01, 1.78, 17.75], [-1.89, 6.5, 17.92], [-1.49, 3.79, 19.0], [-1.8, 0.13, 19.03], [-9.2, 4.93, 6.88], [-9.2, 1.08, 7.36], [-7.36, 6.7, 7.96], [-7.36, 3.14, 8.12], [-7.36, 0.39, 8.82], [-9.2, 5.12, 9.21], [-9.21, 2.92, 10.13], [-7.36, 7.77, 10.56], [-7.36, 5.05, 11.22], [-7.37, 1.44, 11.49], [-9.21, 6.97, 12.16], [-9.21, 3.53, 12.5], [-9.21, 1.34, 13.46], [-7.36, 6.16, 13.8], [-7.35, 3.42, 14.48], [-9.18, 8.09, 14.74], [-9.21, 5.38, 15.44], [-9.25, 1.9, 15.73], [-7.34, 8.02, 16.88], [-7.37, 4.57, 17.05], [-7.41, 1.74, 17.55], [-9.18, 6.52, 18.2], [-9.16, 3.78, 18.49], [-9.18, 0.19, 18.95], [-6.42, 6.78, 33.43], [-9.13, 6.71, 33.48], [-9.54, 0.97, 32.63], [-10.24, 7.96, 32.62], [-8.5, 7.85, 32.32], [-10.32, 6.21, 32.31], [-8.55, 6.06, 31.93], [-7.38, 4.76, 31.69], [-9.58, 7.22, 31.03], [-7.56, 1.85, 31.03], [-7.01, 7.44, 30.01], [-7.14, 4.48, 29.99], [-9.87, 7.55, 29.36], [-9.19, 0.58, 29.01], [-7.89, 3.47, 28.77], [-6.06, 5.11, 28.77], [-7.82, 5.25, 28.49], [-8.98, 6.56, 28.16], [-9.86, 1.32, 27.52], [-6.95, 1.16, 27.48], [-6.34, 6.67, 26.52], [-9.24, 6.83, 26.49], [-9.59, 1.05, 25.84], [-10.27, 8.0, 25.52], [-8.51, 7.86, 25.24], [-10.34, 6.22, 25.24], [-8.57, 6.09, 24.98], [-7.42, 4.79, 24.64], [-9.61, 7.26, 24.01], [-7.61, 1.93, 23.99], [-7.01, 7.38, 22.96], [-7.14, 4.51, 22.97], [-9.84, 7.55, 22.34], [-9.21, 0.59, 22.06], [-7.9, 3.52, 21.68], [-6.08, 5.16, 21.71], [-7.82, 5.27, 21.4], [-8.98, 6.56, 21.18], [-9.87, 1.27, 20.54], [-6.99, 1.27, 20.67], [-9.49, 4.03, 33.43], [-1.15, 3.96, 33.48], [-3.4, 6.48, 32.63], [-2.27, 5.2, 32.62], [-11.57, 5.09, 32.32], [-2.34, 3.46, 32.31], [-11.62, 3.31, 31.93], [-10.45, 2.0, 31.69], [-1.6, 4.47, 31.03], [-12.47, 7.35, 31.03], [-10.08, 4.69, 30.01], [-10.21, 1.73, 29.99], [-1.89, 4.79, 29.36], [-3.05, 6.09, 29.01], [-10.96, 0.72, 28.77], [-9.13, 2.35, 28.77], [-10.89, 2.49, 28.49], [-1.0, 3.81, 28.16], [-3.72, 6.83, 27.52], [-11.86, 6.67, 27.48], [-9.4, 3.92, 26.52], [-1.27, 4.08, 26.49], [-3.46, 6.56, 25.84], [-2.3, 5.24, 25.51], [-11.58, 5.1, 25.24], [-2.36, 3.46, 25.25], [-11.64, 3.34, 24.97], [-10.48, 2.04, 24.65], [-1.65, 4.49, 24.0], [-12.53, 7.44, 24.03], [-10.02, 4.61, 23.0], [-10.24, 1.76, 22.98], [-1.93, 4.75, 22.33], [-3.06, 6.11, 21.97], [-10.96, 0.71, 21.76], [-9.15, 2.37, 21.69], [-10.92, 2.46, 21.42], [-1.08, 3.73, 21.16], [-3.71, 6.89, 20.43], [-11.75, 6.52, 20.8], [-1.51, 1.27, 33.43], [-4.22, 1.21, 33.48], [-6.47, 3.72, 32.63], [-5.33, 2.45, 32.62], [-3.59, 2.34, 32.32], [-5.41, 0.7, 32.31], [-3.64, 0.56, 31.93], [-4.32, 7.51, 31.69], [-4.67, 1.71, 31.03], [-4.49, 4.6, 31.03], [-2.1, 1.93, 30.01], [-4.08, 7.24, 29.99], [-4.96, 2.04, 29.36], [-6.12, 3.33, 29.01], [-4.82, 6.23, 28.77], [-2.99, 7.86, 28.77], [-4.75, 8.0, 28.49], [-4.07, 1.05, 28.16], [-6.79, 4.08, 27.52], [-3.88, 3.92, 27.48], [-1.43, 1.16, 26.52], [-4.33, 1.32, 26.49], [-6.52, 3.81, 25.84], [-5.36, 2.49, 25.5], [-3.6, 2.34, 25.24], [-5.42, 0.71, 25.23], [-3.66, 0.58, 24.96], [-4.35, 7.52, 24.63], [-4.69, 1.74, 23.99], [-4.55, 4.66, 23.99], [-2.1, 1.88, 22.95], [-4.11, 7.26, 22.95], [-4.97, 2.04, 22.3], [-6.12, 3.38, 22.03], [-4.84, 6.27, 21.65], [-2.99, 7.87, 21.74], [-4.78, 8.01, 21.44], [-4.2, 0.95, 21.1], [-6.7, 4.1, 20.51], [-3.86, 4.02, 20.58]], "largest_force_eV_per_A": 0.059}, "run_times": ["structure search with the learned potential PET-MAD and D3 (192 atoms): 389 s on 16 vCPUs (AMD EPYC).", "r²SCAN+rVV10 relaxation of a slab in our DFT code, 3 runs (72 to 192 atoms): 85 to 259 s each on 16 vCPUs (AMD EPYC, Intel Xeon).", "r²SCAN+rVV10 single point of a slab in our DFT code, 3 runs (72 to 192 atoms): 74 to 235 s each on 16 vCPUs (AMD EPYC, Intel Xeon)."]}